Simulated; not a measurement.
{"formula": "Tl2CeF6", "space_group": "Immm", "property": "effective masses", "method": {"name": "r²SCAN without spin–orbit coupling or phonons, as the bare bands' conductivity masses, averaged over each edge's carriers at 300 K", "program": "The DFT code and BoltzTraP2 26.3.1"}, "notes": ["A carrier's mass is the harmonic mean over directions.", "The distance to the next band is the least at one k-point, among the states within 0.1 eV of the edge.", "Spin–orbit coupling on its heavy atoms can change the masses markedly.", "Values are capped at 50 mₑ. A heavier mass is only rough, and the interpolation's noise can make it far too light.", "Coordinates of k are in the reciprocal axes of the conventional cell.", "The remaining notes are on the crystal's structure and ground state.", "Without spin–orbit coupling, the gap in r²SCAN of a halide of Tl or Pb is typically about 10% too narrow."], "caution": "Some of these results are doubtful; see the notes after them.", "values": {"electron_mass_mₑ": 24, "electron_masses_by_direction_mₑ": {"along a": 7.9, "along b": "over 50", "along c": "over 50"}, "electron_density_of_states_mass_mₑ": 24, "effective_density_of_conduction_states_at_300_K_per_cm3": 3e+21, "conduction_bottom_at": "zone-boundary point k = (0.5, 0, 0.5)", "distance_to_the_next_conduction_band_eV": 0.09, "hole_mass_mₑ": 2.9, "hole_masses_by_direction_mₑ": {"along b": 1.9, "along a": 2.1, "along c": "over 50"}, "hole_density_of_states_mass_mₑ": 5.4, "effective_density_of_valence_states_at_300_K_per_cm3": 3.2e+20, "valence_top_at": "zone-boundary point k = (0.5, 0.5, 0.5)", "distance_to_the_next_valence_band_eV": 0.09}, "structure": {"cell": {"a": 4.076, "b": 6.4, "c": 12.815}, "sites": [["Tl", "4i", 0, 0, 0.3324], ["Ce", "2a", 0, 0, 0], ["F", "4h", 0, 0.307, 0.5], ["F", "8l", 0, 0.2113, 0.1359]], "relaxed_in": "r²SCAN", "starting_structure": "a calculated one, made by putting other elements into a structure from the Materials Project or the Crystallography Open Database and relaxing it with the learned potential PET-OMat"}, "ground_state": {"method": "r²SCAN", "program": "dft", "energy_above_hull_meV_per_atom": 0, "magnetic_order": "none"}, "notes_on_the_results": {"notes": ["The conduction band comes within 0.02 eV of its bottom at the zone-boundary point k = (0.5, 0.5, 0.5) too.", "Electrons, whose edge lies at the zone-boundary point k = (0.5, 0, 0.5): 7.86 mₑ along a, over 44000 along b and over 44000 along c, with a harmonic mean of 23.6. Their band comes within 0.02 eV of that edge at the zone-boundary point k = (0.5, 0.5, 0.5), where the gap counts as direct. Their density-of-states mass, with all bands and valleys, is 24.4 mₑ. At the edge's own wavevector, the next band lies 0.17 eV higher. Among the states within 0.1 eV of the edge, that vertical distance falls to about 0.09 eV.", "Holes, whose edge lies at the zone-boundary point k = (0.5, 0.5, 0.5): 1.87 mₑ along b, 2.11 along a and 66 along c, with a harmonic mean of 2.93. Their density-of-states mass, with all bands and valleys, is 5.42 mₑ. At the edge's own wavevector, the next band lies 0.15 eV lower. Among the states within 0.1 eV of the edge, that vertical distance falls to about 0.09 eV.", "The conduction band may be cerium's 4f, which r²SCAN misplaces."], "on_the_method": {"known_error": "We have no test on bands as narrow as its electrons', whose masses depend strongly on the functional, and whose real carriers often hop as small polarons."}}, "run_times": {"this_property": ["r²SCAN single point with band energies, 3 runs (9 atoms, 72 k-points): from 8 s (bands at 1 k-point) to 24 s (bands at 65 k-points) on 4 vCPUs (Intel Xeon), summing to 45 s.", "r²SCAN single point with band energies, 3 runs (9 atoms, 72 k-points): from 4 s (bands at 218 k-points) to 11 s (bands at 320 k-points) on 16 vCPUs (Intel Xeon), summing to 22 s.", "BoltzTraP2, band interpolation and Boltzmann transport (9 atoms, 8 bands, 368 irreducible k-points): 8 s on 4 vCPUs (AMD EPYC).", "Together these used 9.4 vCPU-minutes."]}}